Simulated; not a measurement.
{"conductor": "RuAl (CsCl type)", "space_group": "Pm-3m (221)", "shape": "a free-standing (111) film with both faces ending in Al", "atoms_in_the_bare_cut's_repeat": "Al5Ru4", "cover_on_the_upper_face": "N", "nominal_thickness_nm_at_r²SCAN's_lattice": 0.78, "series": ["The (111) films of RuAl (CsCl type) with both faces ending in Al, with N on the upper face", "Covers on the 0.78 nm (111) film of RuAl (CsCl type) with both faces ending in Al"], "about": "The ballistic conductance counts the channels that are open along the current, with the atoms at rest. It's the most that this perfect periodic structure could pass, with ideal contacts, and isn't a resistivity: a real line conducts far less once it's longer than a mean free path, and roughness can scatter its surface's states most.", "method": "Plane-wave PAW DFT in VASP, in r²SCAN, PBEsol and RPBE, at 450 eV, with the datasets N, Al and Ru_pv, about 13 Å of vacuum and no dipole correction. The structure is r²SCAN's, and in PBEsol and RPBE it's scaled evenly to that method's own bulk volume, without being relaxed again. The self-consistent run, which gives the work function, has a Gaussian smearing of 0.06 eV, and k-points that span 60 Å or more. In its fixed potential we took the bands and their slopes at 1465 k-points in r²SCAN, on a mesh that is 3 times as fine near the Fermi level. Our own script then continued each level linearly across its cell of that mesh, found the chemical potential at 300 K, and averaged the number of open channels over the electrons' energies. The bulk's values are calculated likewise, along the same direction. The nominal thickness is that of a layer that holds the conductor's atoms at the bulk's mean volume for an atom. The adsorption energy is over the bare film and half of a molecule of N2, at 0 K and with no zero-point energy, so a negative one binds. 1 fΩ m² is 10⁻¹⁵ Ω m², and one quantum is 77.5 µS.", "structure_found_by": "It's a flat cut through the crystal. It keeps r²SCAN's bulk lattice along its plane, in the shortest repeat. PBEsol relaxed all its atoms, both as cut and from a shaken start with no symmetry. The shaken one ended no lower, to within 5 meV, so r²SCAN then relaxed the other. Longer repeats and other packings weren't searched, so it needn't be the lowest form, and a real film might reconstruct or break up. One N atom in each repeat was then set on the upper face at 6 places in turn, and the whole film was shaken and relaxed in PBEsol. Those ended up to 0.14 eV apart, and r²SCAN relaxed the lowest, in any symmetry that it nearly had and that cost it no energy. It did the same for the next that was over 0.02 eV higher, and this is the lower of the two. Other coverages, other orders and starts beneath the face weren't tried. The cover has one atom in each repeat of the bare film, or 6.5 per nm². It's perfectly ordered, so it changes the bands but scatters nothing. Its atoms lie 4.2 Å apart, in rows that are 3.7 Å apart and run at 0° to [10-1] and 90° to [1-21]. r²SCAN's relaxation has 0.1 eV of smearing, and k-points that span 40 Å or more. With those it also tried a start with parallel moments and one with mixed signs. No moment of 0.1 μB stayed that lowers the cell by 3 meV, so the final runs start with no spin.", "tests": "Our sums gave free electrons' exact conductance within 1% in one, two and three dimensions, but they can miscount at a node or a small gap, usually upwards, unless the mesh there is very fine. Several metals' bulk conductances are within about 1% of those that a second code, our DFT code, gave by another method, and CoSi's and CuAl2's within 3%. A finer mesh moved most tested bulks' by at most about 1%. In seven films, of Cu, Ru, Mo, NiAl, MoP, CoSi and NbAs, a cutoff of 600 eV, 5 Å more vacuum, denser k-points or a finer mesh for the bands moved r²SCAN's conductance by at most 1.1%, its excess energy by 0.4% and its work function by 0.03 eV (0.7%). ", "lab_check": "The conductance hasn't been checked against measurements. The work functions missed our check, on 24 clean faces of ten elements, in films of 1.5 nm or more, against Derry, Kern and Worth's recommended values (as arXiv:1902.07811 quotes them). On average r²SCAN's were 0.28 eV (5.9%) off, PBEsol's 0.20 eV (4.2%) and RPBE's 0.41 eV (8.7%), mostly too low, where our mark was 5%. Their changes between faces were 38 to 43% off, against a mark of 35%, though about 89% had the right sign.", "results": {"r²SCAN": {"ballistic_conductance_along": {"[10-1]": {"in_quanta_of_2e2_over_h_per_nm_of_width": 4.61, "per_area_of_the_cross_section_per_fOhm_m2": 0.46, "the_bulk's_per_fOhm_m2": 1.36, "over_the_bulk's": 0.338, "over_the_bare_film's": 0.913, "quanta_with_the_chemical_potential_shifted_by_eV": {"-0.2": 5.79, "-0.1": 5.13, "+0.1": 4.38, "+0.2": 4.68}, "conductivity_over_the_bulk's_if_all_states_had_one_lifetime": 0.166}, "[1-21]": {"in_quanta_of_2e2_over_h_per_nm_of_width": 4.39, "per_area_of_the_cross_section_per_fOhm_m2": 0.439, "the_bulk's_per_fOhm_m2": 1.37, "over_the_bulk's": 0.321, "over_the_bare_film's": 0.877, "quanta_with_the_chemical_potential_shifted_by_eV": {"-0.2": 5.55, "-0.1": 4.92, "+0.1": 4.09, "+0.2": 4.15}, "conductivity_over_the_bulk's_if_all_states_had_one_lifetime": 0.177}}, "density_of_states_at_the_chemical_potential_per_eV_and_atom_of_the_conductor": 0.428, "the_bulk's_density_of_states": 0.773, "mean_of_the_two_faces'_work_functions_eV": 4.47, "adsorption_energy_eV_per_atom": 0.07}, "PBEsol": {"lengths_scaled_by": 0.9978, "ballistic_conductance_along": {"[10-1]": {"in_quanta_of_2e2_over_h_per_nm_of_width": 4.75, "per_area_of_the_cross_section_per_fOhm_m2": 0.476, "the_bulk's_per_fOhm_m2": 1.37, "over_the_bulk's": 0.348, "over_the_bare_film's": 0.898, "quanta_with_the_chemical_potential_shifted_by_eV": {"-0.2": 5.95, "-0.1": 5.29, "+0.1": 4.37, "+0.2": 4.77}, "conductivity_over_the_bulk's_if_all_states_had_one_lifetime": 0.158}, "[1-21]": {"in_quanta_of_2e2_over_h_per_nm_of_width": 4.55, "per_area_of_the_cross_section_per_fOhm_m2": 0.456, "the_bulk's_per_fOhm_m2": 1.37, "over_the_bulk's": 0.332, "over_the_bare_film's": 0.852, "quanta_with_the_chemical_potential_shifted_by_eV": {"-0.2": 5.86, "-0.1": 5.12, "+0.1": 4.09, "+0.2": 4.29}, "conductivity_over_the_bulk's_if_all_states_had_one_lifetime": 0.172}}, "density_of_states_at_the_chemical_potential_per_eV_and_atom_of_the_conductor": 0.523, "the_bulk's_density_of_states": 0.794, "mean_of_the_two_faces'_work_functions_eV": 4.49, "adsorption_energy_eV_per_atom": -0.14}, "RPBE": {"lengths_scaled_by": 1.0125, "ballistic_conductance_along": {"[10-1]": {"in_quanta_of_2e2_over_h_per_nm_of_width": 4.63, "per_area_of_the_cross_section_per_fOhm_m2": 0.457, "the_bulk's_per_fOhm_m2": 1.33, "over_the_bulk's": 0.345, "over_the_bare_film's": 0.888, "quanta_with_the_chemical_potential_shifted_by_eV": {"-0.2": 5.95, "-0.1": 5.23, "+0.1": 4.28, "+0.2": 4.73}, "conductivity_over_the_bulk's_if_all_states_had_one_lifetime": 0.162}, "[1-21]": {"in_quanta_of_2e2_over_h_per_nm_of_width": 4.41, "per_area_of_the_cross_section_per_fOhm_m2": 0.436, "the_bulk's_per_fOhm_m2": 1.33, "over_the_bulk's": 0.327, "over_the_bare_film's": 0.843, "quanta_with_the_chemical_potential_shifted_by_eV": {"-0.2": 5.83, "-0.1": 5.05, "+0.1": 4.0, "+0.2": 4.2}, "conductivity_over_the_bulk's_if_all_states_had_one_lifetime": 0.175}}, "density_of_states_at_the_chemical_potential_per_eV_and_atom_of_the_conductor": 0.519, "the_bulk's_density_of_states": 0.855, "mean_of_the_two_faces'_work_functions_eV": 4.34, "adsorption_energy_eV_per_atom": 0.41}}, "agreement_on_the_conductance_per_area": {"[10-1]": {"range_across_methods_as_percent_of_their_mean": 4, "it_is": "below the bulk's in every method"}, "[1-21]": {"range_across_methods_as_percent_of_their_mean": 4, "it_is": "below the bulk's in every method"}}, "inside_the_film": {"about": "In r²SCAN. The shares of the conductance along [10-1] weigh each state by its projections on the atoms' spheres, which favour d orbitals.", "layers": 9, "spacings_of_the_top_layers_in_the_bulk_and_here_A": [[0.861, 0.926], [0.861, 0.757], [0.861, 0.824]], "the_cover": {"atoms_per_nm2": 6.5, "height_over_the_conductor's_highest_atom_A": 0.33, "bonds_within_1.25_times_its_shortest_A": {"Ru": [1.9], "Al": [2.14, 2.14, 2.24]}, "percent_of_the_conductance": 3.9}, "percent_of_the_conductance_by_layer_from_the_top": [["Al", 0.8], ["Ru", 20.8], ["Al", 0.4], ["Ru", 15.8], ["Al", 0.6], ["Ru", 15.0], ["Al", 1.3], ["Ru", 37.0], ["Al", 4.4]]}, "structure_in_r²SCAN": {"repeat_A": [[4.2186, 0.0, 0.0], [2.1093, 3.6534, 0.0]], "currents'_directions": {"[10-1]": [1.0, 0.0, 0.0], "[1-21]": [0.0, -1.0, 0.0]}, "atoms_A": [["Al", 2.131, 1.195, 7.619], ["Ru", 4.241, 2.413, 8.254], ["Al", 0.023, -0.023, 9.218], ["Ru", 2.135, 1.193, 10.072], ["Al", 4.226, 2.421, 10.814], ["Ru", 0.003, -0.012, 11.828], ["Al", 2.183, 1.165, 12.653], ["Ru", 4.316, 2.369, 13.41], ["Al", 0.246, -0.152, 14.336], ["N", 1.327, 1.66, 14.667]]}, "notes_on_the_results": {"doubts": ["In r²SCAN the cover is unstable to its molecules at this coverage."]}, "run_times": ["r²SCAN relaxation of a bulk crystal, in VASP, 3 runs (1 to 2 atoms): 12 to 28 s each on 16 vCPUs (AMD EPYC).", "r²SCAN bands of a bulk crystal, in VASP (2 atoms): 431 s on 16 vCPUs (Intel Xeon).", "PBEsol relaxation of a bulk crystal, in VASP, 4 runs (1 to 2 atoms): 6 to 12 s each on 16 vCPUs (AMD EPYC, Intel Xeon).", "PBEsol bands of a bulk crystal, in VASP (2 atoms): 132 s on 16 vCPUs (Intel Xeon).", "RPBE relaxation of a bulk crystal, in VASP, 4 runs (1 to 2 atoms): 6 to 16 s each on 16 vCPUs (AMD EPYC).", "RPBE bands of a bulk crystal, in VASP (2 atoms): 176 s on 16 vCPUs (Intel Xeon).", "PBEsol relaxation of a film, in VASP, 10 runs (9 to 10 atoms): 62 to 1,576 s each on 16 vCPUs (AMD EPYC, Intel Xeon).", "r²SCAN relaxation of a film, in VASP, 3 runs (9 to 10 atoms): 207 to 742 s each on 16 vCPUs (AMD EPYC, Intel Xeon).", "r²SCAN single point of a film, in VASP, 7 runs (9 to 10 atoms): 152 to 708 s each on 16 vCPUs (AMD EPYC, Intel Xeon).", "r²SCAN bands of a film, in VASP, 2 runs (9 to 10 atoms): 3,123 to 8,081 s each on 16 vCPUs (AMD EPYC).", "r²SCAN single point of a bulk crystal, in VASP, 2 runs (1 to 2 atoms): 20 to 91 s each on 16 vCPUs (AMD EPYC).", "PBEsol bands of a film, in VASP, 2 runs (9 to 10 atoms): 1,293 to 3,551 s each on 16 vCPUs (AMD EPYC, Intel Xeon).", "PBEsol single point of a bulk crystal, in VASP, 2 runs (1 to 2 atoms): 5 to 25 s each on 16 vCPUs (AMD EPYC, Intel Xeon).", "RPBE bands of a film, in VASP, 2 runs (9 to 10 atoms): 1,916 to 2,919 s each on 16 vCPUs (AMD EPYC, Intel Xeon).", "RPBE single point of a bulk crystal, in VASP, 2 runs (1 to 2 atoms): 37 to 47 s each on 16 vCPUs (AMD EPYC).", "r²SCAN relaxation of a molecule, in VASP, 2 runs (2 atoms): 21 to 35 s each on 16 vCPUs (AMD EPYC).", "r²SCAN single point of a molecule, in VASP (2 atoms): 20 s on 16 vCPUs (AMD EPYC).", "PBEsol single point of a film, in VASP (9 atoms): 65 s on 16 vCPUs (AMD EPYC).", "PBEsol relaxation of a molecule, in VASP, 2 runs (2 atoms): 8 to 25 s each on 16 vCPUs (AMD EPYC, Intel Xeon).", "PBEsol single point of a molecule, in VASP (2 atoms): 11 s on 16 vCPUs (AMD EPYC).", "RPBE single point of a film, in VASP (9 atoms): 64 s on 16 vCPUs (AMD EPYC).", "RPBE relaxation of a molecule, in VASP, 2 runs (2 atoms): 7 to 18 s each on 16 vCPUs (AMD EPYC, Intel Xeon).", "RPBE single point of a molecule, in VASP (2 atoms): 19 s on 16 vCPUs (AMD EPYC)."]}